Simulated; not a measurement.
{"formula": "K2S3", "space_group": "Cmc2_1", "property": "surface energy and band edges", "of": {"face": "(2 2 1)", "terminations": ["S, with S at 1.44 Å, K at 2.10 Å, S at 2.50 Å, S at 2.72 Å and K at 3.00 Å beneath it as cut", "S, with K at 0.24 Å, S at 0.56 Å, K at 2.37 Å, S at 2.50 Å, K at 2.59 Å, S at 2.72 Å and K at 2.96 Å beneath it as cut"]}, "method": {"name": "r²SCAN+rVV10 on a slab", "program": "dft"}, "notes": ["The cut isn't flat, but goes round some atoms.", "The cut breaks 22.7 K–S (3.17 to 3.92 Å) bonds per nm², for the two new faces together.", "The slab's two sides differ, so its energy and stress are their means, and any pair of numbers is in the order of the terminations.", "The slab is bare and stoichiometric. A learned potential (PET-OMat) chose its cut.", "The remaining notes are on the crystal's structure and ground state.", "The gap in r²SCAN+rVV10 is typically 20 to 30% too narrow, by our tests."], "caution": "Some of these results are doubtful; see the notes after them.", "values": {"mean_surface_energy_J_per_m2": null, "ionisation_energy_eV": null, "electron_affinity_eV": null}, "structure": {"cell": {"a": 7.263, "b": 9.904, "c": 7.325}, "sites": [["K", "4a", 0, 0.077, 0], ["K", "4a", 0, 0.395, 0.2266], ["S", "4a", 0, 0.2956, 0.6811], ["S", "8b", 0.2298, 0.341, 0.8424]], "relaxed_in": "r²SCAN+rVV10", "starting_structure": "a measured one from the Crystallography Open Database", "slab": {"atoms": 60, "thickness_A": 16.3, "surface_cell": {"a": 6.14, "b": 15.89, "gamma": 83.3}}}, "ground_state": {"method": "r²SCAN+rVV10", "program": "dft", "energy_above_hull_meV_per_atom": 0, "magnetic_order": "none"}, "notes_on_the_results": {"notes": ["As cut, the slab has an electric field inside, from a polar cut or from charge that passes between its sides, and it wasn't relaxed. Another termination of this face needn't have one. Such a field tilts a slab's levels, and makes its energy depend on its thickness. So its figures are unreliable, and none is given as a value.", "The remaining notes are on the crystal's structure and ground state.", "Learned potentials relaxed some other structures of this formula and put them higher, and DFT didn't calculate them, so one may still be lower."], "on_the_method": {"known_error": "None applies, since it gives no value."}}, "run_times": {"this_property": ["The learned potential PET-OMat, first guess at the structure, which DFT may not use (10 atoms): 9 s on 4 vCPUs (AMD EPYC).", "The learned potential PET-OMat, screening and relaxations of candidate slabs, 5 runs (at most 128 atoms): from 48 s (1 face) to 5.2 min (13 faces) on 16 vCPUs (AMD EPYC), summing to 11 min.", "r²SCAN+rVV10 single point, 12 runs: from 9 s (40 atoms, 12 k-points, cell with vacuum) to 4.3 min (60 atoms, 36 k-points, cell with vacuum) on 16 vCPUs, summing to 13 min.", "r²SCAN+rVV10 single point, 10 runs: from 15 s (10 atoms, 72 k-points) to 59 s (30 atoms, 9 k-points, cell with vacuum) on 4 vCPUs (Intel Xeon), summing to 5.1 min.", "r²SCAN+rVV10 relaxation in a fixed cell, 6 runs (9 k-points, cell with vacuum): from 11 s (30 atoms, 6 steps) to 41 s (30 atoms, 5 steps) on 16 vCPUs, summing to 2.5 min.", "r²SCAN+rVV10 single point with band energies, 3 runs (bands at 16 k-points, cell with vacuum): from 63 s (50 atoms, 9 k-points) to 82 s (40 atoms, 12 k-points) on 16 vCPUs (Intel Xeon), summing to 3.7 min.", "r²SCAN+rVV10 single point with band energies, 2 runs (10 atoms, bands at 1 k-point): 10 s (48 k-points) and 15 s (32 k-points) on 4 vCPUs (Intel Xeon).", "HSE06 single point with band energies (10 atoms, 48 k-points, bands at 2 k-points): 23 s on 16 vCPUs (Intel Xeon).", "HSE06 single point, 3 runs (30 atoms, 4 k-points, cell with vacuum): 16 to 31 s each on 16 vCPUs, summing to 78 s.", "Together these used 9.0 vCPU-hours.", "These runs were for 7 cuts of its faces together."]}}